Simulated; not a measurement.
{"formula": "BaMg5As4", "space_group": "P-3m1", "property": "point defect", "of": {"defect": "interstitial Mg"}, "method": {"name": "r²SCAN supercell at one k-point, searched from several starting structures in PBEsol, corrected for its size, and set against HSE06's band edges", "program": "VASP 6.6.1, with our DFT code for the band edges and the permittivity, and pydefect 0.10.1 for the correction"}, "notes": ["Charges from +2 to 0 were calculated, in a supercell of 70 atoms whose images lie 11.6 Å apart. There, at one mean-value k-point, away from Γ, VASP relaxed six defect structures with PBEsol, and then, with r²SCAN, the best at each charge that the defect held. A relaxation stops, often at its first step in the second functional, once it is predicted to gain under 4 meV more in the first or 8 meV in the second, and that gain is counted. One that runs out of steps may have up to 50 meV left. The size correction (after Kumagai and Oba) uses a static permittivity of 19.5 to 19.7 by axis.", "Only its likeliest places were calculated, so a lower one may have been missed. Only the nearest neighbours are listed, so longer bonds may be left out.", "The remaining notes are on the crystal's structure and ground state.", "The gap in r²SCAN is typically 20 to 30% too narrow, by our tests."], "caution": "Some of these results are doubtful; see the notes after them.", "values": {"host_band_gap_eV": 1.38, "stable_charges": [2, 1, 0], "further_charges_may_be_stable": true, "transition_levels": [{"charges": "+2/+1", "above_valence_band_eV": 1.32, "below_conduction_band_eV": 0.06, "kind": "shallow donor"}, {"charges": "+1/0", "above_valence_band_eV": 1.37, "below_conduction_band_eV": 0.02, "kind": "shallow donor"}], "formation_energy_with_fermi_level_at_valence_band_top_eV": {"+2": -0.85, "+1": 0.47, "0": 1.83}, "formation_energy_with_fermi_level_in_mid_gap_eV": 0.53, "growth_for_these_energies": {"favours_the_defect": "most", "chemical_potentials_from_elements_at_0_K_eV": {"Mg": 0.0}, "in_equilibrium_with": ["the phases into which the crystal would decompose, in its place", "elemental Mg"]}, "opposite_growth": {"chemical_potentials_from_elements_at_0_K_eV": {"Mg": -1.28}, "in_equilibrium_with": ["the phases into which the crystal would decompose, in its place", "solid Mg₃As₂ from the Materials Project", "solid MgAs₄ from the Materials Project"], "adds_to_formation_energy_eV": 1.28}}, "structure": {"cell": {"a": 4.373, "c": 14.499}, "sites": [["Ba", "1a", 0, 0, 0], ["Mg", "1b", 0, 0, 0.5], ["Mg", "2d", "1/3", "2/3", 0.2051], ["Mg", "2d", "1/3", "2/3", 0.6627], ["As", "2d", "1/3", "2/3", 0.3931], ["As", "2d", "1/3", "2/3", 0.8507]], "relaxed_in": "r²SCAN", "starting_structure": "a calculated one, made by putting other elements into a structure from the Materials Project or the Crystallography Open Database and relaxing it with the learned potential PET-OMat"}, "ground_state": {"method": "r²SCAN", "program": "our DFT code", "energy_above_hull_meV_per_atom": 27, "magnetic_order": "none"}, "notes_on_the_results": {"notes": ["Aligned by the mean electrostatic potential, HSE06's valence-band top lies 0.22 eV below r²SCAN's, and its conduction-band bottom 0.05 eV above r²SCAN's, whose gap is 1.12 eV with the supercell's settings. Unless it is said below, a deep level stays put while those edges move, so its depth changes by that edge's shift.", "The level (+2/+1) is shallow: no deeper state of its electron was found by a search that began in PBEsol, and a hydrogen-like model with a calculated band mass of 0.44 free-electron masses binds it by roughly 0.063 eV. The level (+1/0) is shallow: no deeper state of its electron was found by a search that began in PBEsol, and a hydrogen-like model with a calculated band mass of 0.44 free-electron masses binds it by roughly 0.016 eV.", "At a charge of +2, it has 7 Mg at 2.87 to 3.45 Å, 6 As at 2.89 to 3.03 Å and 1 Ba at 3.92 Å.", "These energies put the crystal 27 meV per atom above its competing phases of other formulas, which is within the functional's error, so it is taken as level with them, which narrows the chemical potentials' range or fixes them.", "No run was made at a negative charge, since the search stops where PBEsol shows no level of the defect's own for more electrons, so such a state isn't ruled out.", "With the Fermi level less than 0.43 eV above the valence-band top its energy is below zero, so it would form until it had pushed the Fermi level back."], "on_the_method": {"known_error": "This sort of defect wasn't checked systematically, but donors' levels deeper than 0.1 eV were 0.4 eV from measured ones on average, and anion vacancies' 0.6 eV; formation energies were 0.5 eV off for Schottky and Frenkel pairs, nearly all in halides, and a like calculation of neutral oxygen vacancies was 0.8 eV off."}}, "run_times": {"this_property": ["Our DFT code, r²SCAN single point (10 atoms, 54 k-points): 6 s on 4 vCPUs (AMD EPYC).", "Our DFT code, HSE06 single point with band energies (10 atoms, 72 k-points, bands at 1 k-point): 47 s on 16 vCPUs (AMD EPYC).", "Our DFT code, r²SCAN single point with band energies (10 atoms, 98 k-points, bands at 4 k-points): 7 s on 4 vCPUs (AMD EPYC).", "Our DFT code, r²SCAN DFPT Γ-point phonons, permittivity and Born charges with their ground state (10 atoms, 72 k-points, 300-point k-mesh for the density and further k-points of its own for the field's response): 47 s on 16 vCPUs (AMD EPYC).", "pydefect, finite-size charge corrections, 5 runs: 2 to 3 s each on 4 vCPUs (Intel Xeon), summing to 11 s.", "Its runs, timed or not, include those on the perfect crystal, and any on an element, but not those behind its hull of competing phases."]}}